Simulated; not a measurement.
{"formula": "Y4SnBi3", "space_group": "Pm-3m", "property": "Mössbauer parameters", "of": {"nucleus": "119Sn"}, "method": {"name": "r²SCAN+rVV10", "program": "dft", "known_error": "In our tests its isomer shifts missed 27 measured ones by 0.12 mm/s on average, and its splittings were typically a quarter off, and too large for tin(II)."}, "notes": ["The parameters are for atoms at rest. Velocities are for the γ ray of 23.87 keV.", "The isomer shift is against CaSnO₃ or SnO₂, from the density at the nucleus by a straight line that is fitted to the measured shifts of 27 sites. How well it ranks similar crystals hasn't been tested.", "The values leave out spin–orbit coupling."], "values": {"sites": {"Sn": {"isomer_shift_mm_per_s": 1.97, "quadrupole_splitting_mm_per_s": 0}}}, "structure": {"cell": {"a": 6.27}, "sites": [["Y", "1a", 0, 0, 0], ["Y", "3c", 0, 0.5, 0.5], ["Sn", "1b", 0.5, 0.5, 0.5], ["Bi", "3d", 0.5, 0, 0]], "relaxed_in": "r²SCAN+rVV10", "starting_structure": "a calculated one from the Alexandria database"}, "ground_state": {"method": "r²SCAN+rVV10", "program": "dft", "energy_above_hull_meV_per_atom": 58, "magnetic_order": "none"}, "notes_on_the_results": {"notes": ["By Löwdin's projections, Sn's valence shell holds 1.44 s and 3.25 p electrons. These counts move charge from anions to cations, so they compare only between sites with like neighbours, and to about 0.03 electron. In a few test crystals an s electron was worth about +3.6 mm/s of shift, and a p electron −0.4."]}, "run_times": {"this_property": ["r²SCAN+rVV10 single point with electric field gradients (8 atoms, 13×13×13 k-mesh): 9 s on 16 vCPUs (AMD EPYC).", "r²SCAN+rVV10 single point with electric field gradients (8 atoms, 686 k-points): 13 s on 4 vCPUs (AMD EPYC).", "r²SCAN+rVV10 single point (8 atoms, 500 k-points): 15 s on 4 vCPUs (AMD EPYC).", "Together these used 4.3 vCPU-minutes."]}}